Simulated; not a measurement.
{"formula": "CaSn5Se6", "space_group": "C2/m", "property": "band gap", "method": {"name": "HSE06, without phonons or spin–orbit coupling, but for the values that name the coupling", "program": "dft"}, "notes": ["The change that spin–orbit coupling makes to the gap is from HSE06 made self-consistent with it.", "In our tests on 16 gaps under 4 eV, HSE06 with the coupling was 0.2 eV narrower than measured on average, and it can be 1 eV narrower in an ionic crystal.", "Coordinates of k are in the reciprocal axes of the conventional cell."], "structure": {"cell": {"a": 7.338, "b": 12.709, "c": 7.345, "beta": 109.46}, "sites": [["Ca", "2a", 0, 0, 0], ["Sn", "2d", 0, 0.5, 0.5], ["Sn", "4g", 0, 0.3305, 0], ["Sn", "4h", 0, 0.1631, 0.5], ["Se", "4i", 0.2458, 0, 0.7501], ["Se", "8j", 0.2461, 0.1648, 0.2457]], "relaxed_in": "r²SCAN+rVV10", "starting_structure": "a calculated one from the Alexandria database"}, "values": {"band_gap_eV": 0.39, "gap_type": "direct", "valence_top_at": "zone-boundary point k = (0, 1, 0)", "conduction_bottom_at": "zone-boundary point k = (0, 1, 0)", "least_direct_gap_eV": 0.39, "band_gap_with_spin_orbit_eV": 0.33, "least_direct_gap_with_spin_orbit_eV": 0.33}, "ground_state": {"method": "r²SCAN+rVV10", "program": "dft", "energy_above_hull_meV_per_atom": 54, "band_gap_eV": 0.24, "band_gap_with_spin_orbit_eV": 0.19, "magnetic_order": "none"}, "notes_on_the_results": {"notes": ["The coupling changes the ground state's gap, and its direct gaps on average, by so little that the bands are taken not to be inverted by it."], "on_the_method": {"known_error": "In our tests on 27 semiconductors to which it gave under 1 eV, HSE06 missed the measured gap by 0.2 eV on average."}}, "run_times": {"this_property": ["HSE06 single point with band energies, 9 runs (12 atoms): from 25 s (18 k-points, bands at 4 k-points) to 59 s (60 k-points, bands at 4 k-points) on 16 vCPUs (AMD EPYC), summing to 6.4 min.", "HSE06+SOC single point (12 atoms, 36 k-points): 4.6 min on 16 vCPUs (AMD EPYC).", "HSE06+SOC single point with band energies, 2 runs (12 atoms, 36 k-points, bands at 5 k-points): 4.3 to 5.1 min each on 32 vCPUs (AMD EPYC).", "Together these used 7.9 vCPU-hours."]}}